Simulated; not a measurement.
{"formula": "K3Ce2HoS6", "space_group": "C2/m", "property": "magnetic ground state among collinear orders", "method": {"name": "r²SCAN+rVV10", "program": "our DFT code", "known_error": "On compounds of Ce, Yb and the actinides in our tests, it told rightly whether a magnet has a net moment or is an antiferromagnet in 29 of 41, and gave moments to 30 of 43 that have no magnetic order. Its competing phases and elements may have used any of our builds. Put on one zero, their energies agreed within 0.13 meV per atom in nine of ten, but about one magnetic run in fifty ended in another state."}, "notes": ["The moments are spins alone, and a site's is that within a sphere whose radius is about 0.4 of its atom's shortest bond.", "Ho is calculated as trivalent, with its 4f electrons held in the core, so their moment and levels are left out. Its PAW file is pslibrary's, regenerated with an added f projector that was set by agreement with VASP.", "r²SCAN leaves the 4f electron of trivalent Ce at the Fermi level, which can make an insulator a metal. A partly filled 4f shell has several states in r²SCAN, and a calculation can end in one that is up to 0.1 eV per atom above the lowest.", "The moment on Ce is the spin alone, without the orbital moment, which opposes the spin and is usually larger."], "caution": "Some of these results are doubtful; see the notes after them.", "values": {"magnetic_order_without_the_4f_moments_of_Ho": "antiferromagnetic", "kind_of_order_is_decided_in_this_method": false, "net_moment_without_the_4f_moments_of_Ho_μB_per_formula_unit": 0.0, "site_moments_without_the_4f_moments_of_Ho_μB": {"Ce": [0.99, -0.99]}, "list_of_orders": [{"order": "the ground state's order (spins opposed in all of the Ce–Ce pairs at 4.14 Å and none at 7.65 Å)", "energy_meV_per_magnetic_atom": -1.0}, {"order": "spins opposed in 1/3 of the Ce–Ce pairs at 4.14 Å and half at 7.65 Å", "energy_meV_per_magnetic_atom": -0.8}, {"order": "spins opposed in 2/3 of the Ce–Ce pairs at 4.14 Å and half at 7.65 Å", "energy_meV_per_magnetic_atom": -0.7}, {"order": "spins opposed in all of the Ce–Ce pairs at 4.14 Å and all at 7.65 Å", "energy_meV_per_magnetic_atom": 0.0}, {"order": "parallel spins", "energy_meV_per_magnetic_atom": 0}]}, "structure": {"cell": {"a": 7.179, "b": 12.435, "c": 7.645, "beta": 108.26}, "sites": [["K", "2a", 0, 0, 0], ["K", "4g", 0, 0.3321, 0], ["Ce", "4h", 0, 0.1665, 0.5], ["Ho", "2d", 0, 0.5, 0.5], ["S", "4i", 0.2472, 0, 0.7076], ["S", "8j", 0.2303, 0.3389, 0.7076]], "relaxed_in": "r²SCAN+rVV10", "starting_structure": "a calculated one from the Alexandria database"}, "ground_state": {"method": "r²SCAN+rVV10", "program": "our DFT code", "energy_above_hull_meV_per_atom": 6}, "notes_on_the_results": {"notes": ["By their coarse meshes of k-points, the list's energies can be several meV off.", "The magnetic order is undecided, since the lowest states are too close to rank with confidence. One of them has a net moment of 2.0 μB per formula unit, and the values are for another. Spins are opposed in all of the Ce–Ce pairs at 4.14 Å.", "This is the lowest state found from 11 collinear starts. The list's distances and energies, per Ce, are from rougher runs with fewer k-points, on the structure relaxed from parallel spins. With the full k-points, and relaxed only where that promised a gain, this state lies 0.5 meV per Ce below parallel spins. Relaxing this order promised next to no gain, so its structure is the one to which the parallel start relaxed. The gap depends on the order: in r²SCAN+rVV10 and on the same k-points, another state, with a net moment of 2.0 μB per formula unit, has a gap that is 0.11 eV narrower. The list leaves out further states, from +0.1 up.", "Beside the open 4f shell of trivalent Ce, the gap in r²SCAN+rVV10 usually opens at the 4f levels, and one of this size was typically a third of HSE06's in our tests."]}}